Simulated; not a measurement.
{"formula": "La2Zn2In", "space_group": "P4/mbm", "property": "electric field gradients and quadrupole couplings", "method": {"name": "r²SCAN", "program": "dft", "known_error": "In our tests on 74 crystals, none a known magnet or with a U, 83 quadrupole couplings lay typically 10% from the measured ones, but small ones can be far off, and in four salts with nearly degenerate d orbitals Fe's Mössbauer splittings were mostly 1.6 to 3 times too large."}, "notes": ["The gradients are for atoms at rest. Vzz is the tensor's principal value of largest size. A coupling is the size of eQVzz/h, for the isotope's tabulated quadrupole moment Q (Stone, IAEA, INDC(NDS)-0833, 2021).", "Spin–orbit coupling is left out, which can move the gradients at and beside In. In our tests it moved some heavy elements' by next to nothing, and Bi's in Bi₂Se₃ by over half.", "The gradients are those of the magnetic state, whose order, uneven filling of the orbitals or slight distortion can give a site a gradient or an asymmetry that the structure's symmetry forbids. Where it makes a site's atoms differ, the largest is given. An NQR line leaves out the hyperfine field of that order, which would split it."], "caution": "Some of these results are doubtful; see the notes after them.", "structure": {"cell": {"a": 7.32, "c": 4.785}, "sites": [["La", "4g", 0.1754, 0.6754, 0], ["Zn", "4h", 0.3766, 0.8766, 0.5], ["In", "2b", 0, 0, 0.5]], "relaxed_in": "r²SCAN", "starting_structure": "a calculated one from the Alexandria database"}, "values": {"sites": {"La": {"Vzz_1e21_V_per_m2": -6.18, "asymmetry": 0.6, "isotope": "139La", "quadrupole_coupling_size_MHz": 30.8, "highest_NQR_line_MHz": 6.34}, "Zn": {"Vzz_1e21_V_per_m2": -2.05, "asymmetry": 0.49, "isotope": "67Zn", "quadrupole_coupling_size_MHz": 6.04, "highest_NQR_line_MHz": 1.74}, "In": {"Vzz_1e21_V_per_m2": -3.39, "asymmetry": 0.0, "Vzz_axis": "along c", "isotope": "115In", "quadrupole_coupling_size_MHz": 63.2, "highest_NQR_line_MHz": 10.5}}}, "ground_state": {"method": "r²SCAN", "program": "dft", "energy_above_hull_meV_per_atom": 28, "magnetic_order": "ferromagnetic", "kind_of_order_is_decided_in_this_method": false}, "notes_on_the_results": {"notes": ["By Löwdin's projections, In's p orbital along the axis of Vzz holds 0.92 electrons, and the two across it 0.97 each on average. These counts move charge from anions to cations, so they compare only between sites with like neighbours, and to about 0.03 electron. In our tests an imbalance of under 0.2 electron followed the gradient poorly.", "At La and Zn, a coarser mesh of k-points may change the gradient by up to a quarter, or by 0.04 × 10²¹ V/m² where it is small.", "The remaining notes are on the crystal's structure and ground state.", "Another structure of this formula, one from Alexandria in space group Cmmm, lies 6 meV per atom below the crystal.", "The magnetic order is undecided, since the lowest states are too close to rank with confidence. DFT often gives a metal weak moments that the real one lacks, so this one's may not be real."]}, "run_times": {"this_property": ["r²SCAN single point with electric field gradients, 2 runs (10 atoms, spin-polarised): 36 s (720 k-points) and 2.6 min (1,536 k-points) on 16 vCPUs.", "r²SCAN single point (10 atoms, 350 k-points, spin-polarised): 25 s on 16 vCPUs (AMD EPYC).", "Together these used 57 vCPU-minutes."]}}